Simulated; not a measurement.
{"material": "amorphous Ga₁₂Te₈₈", "nominal_atomic_percent": {"Ga": 12.0, "Te": 88.0}, "how_its_cells_were_made": "A learned potential (a NEP) cooled 6 melts of about 100 atoms (starting temperature 1200 K) at 0.7 K/ps, under 0.3 GPa, and another, PET-MAD, annealed them. VASP, in r²SCAN+rVV10 without spin, then relaxed each glass's atoms and volume at 0 K. The melts were cooled under a load, which was chosen to bring six trial glasses near their measured densities. So fast a quench leaves more disorder than a real glass has, and the composition may really crystallise or unmix.", "cell": "Number 4 of 6. One cell's values scatter about the glass's.", "atoms_in_the_cell": {"Ga": 12, "Te": 88}, "structure": {"method": "A learned potential's quench, last relaxed in r²SCAN+rVV10 by our DFT code.", "cubic_cell_side_angstrom": 15.298, "positions_angstrom": {"Ga": [[11.01, 10.28, 13.94], [8.91, 12.12, 11.87], [6.06, 1.74, 9.1], [0.55, 12.71, 1.3], [7.8, 7.89, 11.88], [9.63, 14.62, 14.87], [13.96, 0.51, 8.64], [13.34, 12.72, 6.82], [11.98, 2.07, 14.2], [4.16, 14.17, 7.2], [6.11, 5.05, 2.34], [1.05, 12.49, 13.05]], "Te": [[15.03, 2.92, 8.67], [3.09, 6.82, 5.92], [4.12, 3.39, 1.57], [11.29, 9.93, 1.19], [9.59, 1.5, 13.48], [1.48, 8.87, 3.13], [6.37, 7.03, 0.62], [1.67, 15.03, 3.76], [1.88, 14.94, 0.62], [8.34, 9.98, 13.44], [14.93, 1.4, 1.02], [8.97, 7.72, 9.57], [7.98, 12.54, 5.49], [7.15, 11.55, 8.55], [1.61, 14.89, 6.62], [6.09, 11.23, 2.29], [11.71, 5.02, 8.97], [4.24, 15.25, 9.56], [15.01, 6.48, 4.73], [0.66, 12.15, 7.0], [10.9, 2.93, 10.67], [11.15, 1.32, 3.07], [9.12, 1.33, 6.77], [11.61, 7.79, 6.86], [8.33, 3.96, 1.51], [8.38, 12.72, 2.72], [10.62, 6.39, 14.49], [4.27, 4.97, 14.45], [13.96, 9.06, 1.55], [2.72, 7.0, 0.64], [2.61, 11.0, 1.65], [8.83, 5.85, 5.65], [13.48, 15.11, 14.56], [5.71, 6.0, 4.87], [6.01, 3.92, 10.61], [6.08, 2.7, 13.16], [12.82, 3.78, 6.78], [7.38, 8.88, 7.64], [4.18, 11.51, 7.52], [15.22, 6.51, 15.02], [4.03, 12.88, 3.43], [8.03, 1.33, 2.15], [0.14, 13.71, 9.62], [12.23, 11.4, 4.85], [12.61, 12.59, 9.49], [11.03, 12.9, 13.26], [11.81, 0.08, 10.06], [7.98, 4.62, 8.04], [11.37, 14.28, 1.56], [10.39, 14.32, 5.95], [0.24, 14.93, 12.34], [13.65, 8.95, 8.21], [9.89, 11.28, 9.6], [12.26, 3.2, 1.29], [6.94, 13.84, 12.02], [3.6, 5.42, 8.27], [4.01, 1.72, 4.35], [3.51, 1.46, 12.92], [1.57, 2.82, 6.4], [5.97, 8.92, 4.08], [13.24, 3.38, 12.31], [0.0, 3.3, 4.28], [2.45, 2.6, 10.66], [10.06, 10.01, 5.97], [8.32, 0.45, 9.28], [5.6, 0.92, 0.62], [8.13, 8.22, 2.52], [12.76, 7.15, 3.27], [3.89, 11.14, 10.43], [12.6, 9.42, 12.06], [14.62, 13.33, 3.46], [10.93, 4.4, 4.6], [4.45, 10.16, 13.4], [1.2, 10.59, 11.16], [4.16, 8.0, 9.4], [13.29, 15.28, 6.15], [7.12, 13.73, 14.82], [2.01, 8.72, 13.68], [14.54, 11.6, 14.7], [5.2, 7.33, 11.86], [0.27, 9.05, 6.11], [0.64, 4.03, 13.89], [1.56, 5.14, 11.53], [5.74, 14.86, 5.14], [12.68, 6.65, 12.7], [8.69, 5.57, 12.72], [3.47, 12.77, 14.05], [5.87, 3.16, 6.85]]}}, "density": {"method": "The volume that VASP's r²SCAN+rVV10 gave after the learned potential's quench.", "known_error": "It was about 4% under the measured density in 32 chalcogenide glasses and films.", "g_per_cm3": 5.6}, "thermal_conductivity": {"method": "Calculated by the harmonic theory of Allen and Feldman, in r²SCAN+rVV10 without spin, by our plane-wave PAW DFT code. That relaxed the cell's atoms again at its volume, to 0.003 eV/Å, and found its force constants by perturbation theory, at 420 eV and Γ. They were interpolated to 4×4×4 wavevectors. The long-ranged forces of the Born charges are left out in this cell, where the filled and empty levels at that k-point, which may be a defect's, lie within 0.5 eV, and the levels there are smeared by 0.05 eV. A mode's diffusivity sums its couplings to the others by the heat flux, and we gave that sum's delta function a Gaussian's standard deviation of 0.26 meV, which is four spacings of the lower half of the modes. The modes have Bose–Einstein statistics, and the structure is frozen at every temperature. Anharmonicity, the long free paths of sound waves, any electrons' heat and a film's interfaces are left out.", "known_error": "It usually reads low, and it failed its check on changes. For about 35 chalcogenide glasses and films at room temperature, it gave a median of about 0.75 of the measured value, and 0.6 to 1.15 for eight in ten. Most bulk selenides read about 0.7, as did Ge₂Sb₂Te₅, the best-measured film, while one laboratory's films and two Te-rich glasses mostly read high. It followed the changes among bulk Ge–Ga–Se glasses, but among like tellurides it did worse than assuming none. Other temperatures are unchecked, and many such glasses soften or crystallise below 600 K.", "cautions": ["Some of these results are doubtful; see the notes after them."], "at_300_k_w_per_m_k": 0.142, "along_x_y_and_z_at_300_k_w_per_m_k": [0.155, 0.137, 0.135], "by_temperature_w_per_m_k": {"100 K": 0.135, "150 K": 0.14, "200 K": 0.141, "250 K": 0.142, "300 K": 0.142, "400 K": 0.143, "500 K": 0.143, "600 K": 0.143}, "notes_on_the_results": {"cautions": ["In this cell, some interpolated modes away from Γ are imaginary, and are left out."]}}, "run_times": ["r²SCAN+rVV10 relaxation, perturbation theory and Allen–Feldman sums in our DFT code (100 atoms): 5,130 s on 16 vCPUs (AMD EPYC)."]}